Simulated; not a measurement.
{"formula": "Ba2PrSbO6", "space_group": "R-3", "property": "large polarons", "method": {"name": "r²SCAN, by Fröhlich's model and Feynman's solution of it, from the band masses, the Born charges and the vibrations at Γ", "program": "our DFT code", "known_error": "In our tests on six simple semiconductors and halides, the electrons' coupling lay within 20% of the value that follows from measurements in five (listed by Devreese, arXiv:cond-mat/0004497) and was half of it in CuCl (whose measured phonon we took from memory), and holes, edges of d or f bands and compounds of Pb, Bi or Po weren't tested; none of those tests used our PAW files with 4f in the core."}, "notes": ["Spin–orbit coupling is left out. Where an edge is made of the levels of Sb, other than s levels, it can change that carrier's mass severalfold, and the other values change with the mass.", "With 4f held in the core, the band edges are those of the other electrons, and the real crystal may have a 4f level between them.", "Masses are in electron masses, at the polar phonons' energy from each band edge, and α is the Fröhlich coupling. The model leaves out short-range forces, which can trap a carrier whatever its α.", "Here k is in the reciprocal vectors of the cell that is given.", "The remaining notes are on the crystal's structure and ground state.", "Pr is calculated as trivalent, with its 4f electrons held in the core, so their moment and levels are left out. Its PAW file is pslibrary's, regenerated with an added f projector that was set by agreement with VASP.", "Pr's filled 4f level can really lie above the anions' bands, and narrow the gap greatly.", "The gap in r²SCAN is usually too narrow, unless a real 4f level lies inside it.", "The ground state's values with spin–orbit coupling are our DFT code's without it, plus the changes that VASP finds in r²SCAN, since our DFT code can't add it with our PAW files that hold 4f electrons in the core."], "caution": "Some of these results are doubtful; see the notes after them.", "structure": {"cell": {"a": 6.116, "c": 14.831}, "sites": [["Ba", "6c", 0, 0, 0.2514], ["Pr", "3a", 0, 0, 0], ["Sb", "3b", 0, 0, 0.5], ["O", "18f", 0.0296, 0.4686, 0.2441]], "relaxed_in": "r²SCAN", "starting_structure": "a calculated one from the Materials Project"}, "values": {"electron_frohlich_coupling": null, "electron_polaron_binding_meV": null, "electron_polaron_mass_m_e": null, "hole_frohlich_coupling": 7.19, "hole_polaron_binding_meV": null, "hole_polaron_mass_m_e": null, "mean_longitudinal_polar_phonon_meV": 53}, "ground_state": {"method": "r²SCAN", "program": "our DFT code", "energy_above_hull_meV_per_atom": 0, "magnetic_order_without_4f_moments": "none"}, "notes_on_the_results": {"notes": ["ε∞ is 4.02 and ε₀ is 22.2, and 1/ε∞ − 1/ε₀, as a mean over directions, is 0.203. The longitudinal polar modes that screen most lie between 28 and 86 meV. One mean stands for them only roughly.", "Electrons, at the zone-boundary point k = (0, 0.5, 1): the conductivity mass is 0.52, and α uses ⟨√m⟩² = 0.52. Summed over the polar modes, α is 2.42, and with a mean phonon of 53 meV the length √(ħ/2mω) is 11.8 Å. The polaron is bound by 133 meV, and its mass is 0.84. None of these numbers for the electrons counts as a value, since in r²SCAN another valley at Γ, or a flat stretch of the band, lies within 0.05 eV of their edge, and the model leaves that out.", "Holes, at the zone-boundary point k = (0, 0.5, 1): the conductivity mass is 4.1, and α uses ⟨√m⟩² = 4.6. Summed over the polar modes, α is 7.19, and with a mean phonon of 53 meV the length √(ħ/2mω) is 4.0 Å. The polaron is bound by 445 meV, and its mass is 140. With the band's anisotropy, the coupling is taken to add to the polaron's mass as α = 8.16 would in a round band. By direction and band, the masses run from about 2.8 to 13 or more, so one mass stands for them only roughly. The polaron's binding and mass count as no value, since so strongly coupled a carrier may well trap itself and hop, which a large polaron's model doesn't describe. Another valley at a point near k = (0.3, 0.14, 0.68), 0.09 eV further from the gap, is left out."]}, "run_times": {"this_property": ["Our DFT code, r²SCAN DFPT Γ-point phonons, permittivity and Born charges with their ground state (10 atoms, 4×4×4 k-mesh, 4×4×4 k-mesh for the field's response in a reduced basis, 8×8×8 k-mesh for the sum of the electric susceptibility): 2.2 min on 16 vCPUs (AMD EPYC).", "Our DFT code, r²SCAN single point with band energies (10 atoms, 4×4×4 k-mesh, bands at 189 k-points): 6 s on 16 vCPUs (AMD EPYC).", "Our DFT code, r²SCAN single point with band energies, 5 runs (10 atoms, 4×4×4 k-mesh): from 5 s (bands at 3 k-points) to 8 s (bands at 15 k-points) on 4 vCPUs (AMD EPYC), summing to 36 s.", "Together these used 40 vCPU-minutes."]}}